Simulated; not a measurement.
{"formula": "Hg0.114Zn0.886Se", "space_group": "F-43m", "property": "random alloy", "of": {"alloy": "Hg1-xZnxSe", "x": 0.886}, "method": {"name": "r²SCAN+rVV10 on a special quasirandom cell of 70 atoms, at 0 K and without the entropy of mixing; the gap is HSE06's without spin–orbit coupling, self-consistent on one k-point, plus what a dense mesh adds in the end members, and with degenerate band edges averaged", "program": "The DFT code, and icet 4.0 for the arrangement", "known_error": "In our tests on 14 alloys of tetrahedral semiconductors, the gap (with spin–orbit coupling, where that was calculated) was on average 0.2 eV narrower than the measured one (mostly at low temperature); and six alloys' interaction parameters lay on average 0.03 eV from those fitted to phase diagrams, usually above."}, "notes": ["HgSe's gap counts as negative, since its bands are inverted.", "The cell holds only 4 Hg atoms, so it is a rough stand-in for a random alloy, above all for the bowing.", "The distances are means over each shared site's 4 nearest atoms.", "The formation energy is relative to hcp Zn, solid Hg and trigonal Se."], "structure": {"cell": {"a": 5.695}, "sites": [[{"Hg": 0.114, "Zn": 0.886}, "4a", 0, 0, 0], ["Se", "4c", 0.25, 0.25, 0.25]], "relaxed_in": "r²SCAN+rVV10", "starting_structure": "one between the relaxed HgSe and ZnSe, both begun in the structure of HgSe, which is a measured one from the Crystallography Open Database"}, "values": {"band_gap_eV": 2.05, "band_gap_with_spin_orbit_eV": 1.94, "gap_type": "direct", "valence_top_at": "Γ", "conduction_bottom_at": "Γ", "bowing_at_this_x_eV": 1.22, "end_members_gaps_in_this_structure_eV": {"HgSe": -0.22, "ZnSe": 2.48}, "mixing_energy_meV_per_atom": 6.1, "interaction_parameter_eV_per_shared_site": 0.121, "formation_energy_eV_per_atom": -0.754, "density_g_per_cm3": 5.75, "volume_Å3_per_atom": 23.09, "volume_above_vegards_law_percent": -0.2, "mean_nearest_neighbour_distances_Å": {"Hg–Se": 2.63, "Zn–Se": 2.45}}, "ground_state": {"method": "r²SCAN+rVV10", "program": "dft", "energy_above_hull_meV_per_atom": 9}, "notes_on_the_results": {"notes": ["The gap with spin–orbit coupling is HSE06's, less the 0.11 eV that the coupling takes from r²SCAN+rVV10's gap in this cell.", "The structure is the supercell's average, in HgSe's symmetry, and the atoms lie up to 0.24 Å from its sites. A learned potential took the relaxation's first steps, and DFT finished it.", "The HgSe on the hull lies 24 meV per atom below its usual form, which is in space group F-43m (COD 9000047)."]}, "run_times": {"this_property": ["The learned potential PET-MAD, first guess at the structure, which DFT may not use, 2 runs (2 atoms): 10 to 12 s each on 4 vCPUs.", "r²SCAN+rVV10 single point, 4 runs (2 atoms): from 5 s (6×6×6 k-mesh, spin-polarised) to 7 s (1,024 k-points, spin-polarised, light settings) on 4 vCPUs (AMD EPYC), summing to 22 s.", "r²SCAN+rVV10 relaxation, 2 runs (2 atoms): 11 s (12×12×12 k-mesh, 5 steps) and 12 s (15×15×15 k-mesh, 3 steps) on 4 vCPUs (AMD EPYC).", "r²SCAN+rVV10 single point with band energies, 3 runs (2 atoms, 9×9×9 k-mesh): from 5 s (bands at 2 k-points) to 9 s (bands at 413 k-points) on 4 vCPUs (AMD EPYC), summing to 21 s.", "r²SCAN+rVV10 single point with density of states (2 atoms, 13×13×13 k-mesh): 7 s on 4 vCPUs (AMD EPYC).", "r²SCAN+rVV10+SOC single point with density of states (2 atoms, 13×13×13 k-mesh): 27 s on 4 vCPUs (AMD EPYC).", "r²SCAN+rVV10+SOC single point with band energies (2 atoms, 13×13×13 k-mesh, bands at 7 k-points): 14 s on 4 vCPUs (AMD EPYC).", "r²SCAN+rVV10 single point, 4 runs (2 atoms): from 7 s (6×6×6 k-mesh, spin-polarised) to 13 s (280 k-points) on 4 vCPUs (Intel Xeon), summing to 36 s.", "r²SCAN+rVV10 relaxation (2 atoms, 6×6×6 k-mesh, 5 steps): 8 s on 4 vCPUs (Intel Xeon).", "r²SCAN+rVV10 relaxation (70 atoms, 2×2×2 k-mesh, 3 steps): 64 s on 16 vCPUs (Intel Xeon).", "r²SCAN+rVV10 single point with band energies, 4 runs (2 atoms): from 3 s (6×6×6 k-mesh, bands at 68 k-points) to 4 s (6×6×6 k-mesh, bands at 2 k-points) on 4 vCPUs, summing to 13 s.", "r²SCAN+rVV10 single point with band energies (70 atoms, 1 k-point, bands at 1 k-point): 22 s on 16 vCPUs (Intel Xeon).", "The learned potential PET-MAD, relaxations of the shaken end members, with the choice of their supercell (70 atoms): 52 s on 4 vCPUs (AMD EPYC).", "HSE06 single point with band energies, 4 runs (2 atoms, bands at 1 k-point): from 5 s to 10 s (both of those: 6×6×6 k-mesh) on 16 vCPUs (Intel Xeon), summing to 27 s.", "icet and the learned potential PET-MAD, search for a special quasirandom structure, and its relaxation to start DFT from (70 atoms): 23 s on 4 vCPUs (Intel Xeon).", "r²SCAN+rVV10+SOC single point with band energies, 2 runs (2 atoms, 35 k-points, bands at 1 k-point): 4 to 10 s each on 4 vCPUs.", "r²SCAN+rVV10+SOC single point with band energies (70 atoms, 1 k-point, bands at 1 k-point): 1.8 min on 16 vCPUs (Intel Xeon).", "HSE06 single point with unfolded bands (70 atoms, 1 k-point, bands at 1 k-point): 14 min on 16 vCPUs (Intel Xeon).", "Together these used 5.0 vCPU-hours.", "Of these, the runs added for a random alloy's supercell (methods run: a learned potential, r²SCAN+rVV10, HSE06, r²SCAN+rVV10+SOC) used 5.0 vCPU-hours.", "A calculation may also rest on runs that weren't added for it.", "Its runs, timed or not, include those on its pure end members."]}}